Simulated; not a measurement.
{"formula": "Sr3CaO4", "space_group": "Cmmm", "property": "point defect", "of": {"defect": "interstitial H"}, "method": {"name": "DD-RSH-CAM supercell at one k-point, with the atoms held where r²SCAN left them after a search in PBEsol, and corrected for its size", "program": "VASP 6.6.1, with our DFT code for the band gap and the permittivities, and pydefect 0.10.1 for the correction", "known_error": "Hydrogen's levels were 0.13 eV from measured ones on average in eight semiconductors, though in wide gaps it came out deep where a shallow state is also seen."}, "notes": ["Charges from +1 to −1 were calculated, in a supercell of 48 atoms whose images lie 9.5 Å apart. There, at one mean-value k-point, away from Γ, VASP relaxed eleven defect structures with PBEsol, and then, with r²SCAN, the best at each charge that the defect held. A relaxation stops, often at its first step in the second functional, once it is predicted to gain under 4 meV more in the first or 8 meV in the second, and that gain is counted. One that runs out of steps may have up to 50 meV left. The size correction (after Kumagai and Oba) uses a static permittivity of 17.9 to 18.6 by axis.", "VASP then ran DD-RSH-CAM on four of the defect's structures and on the perfect cell, with the atoms held. Those are the states that were stable in r²SCAN or might become so, and the hybrid hasn't tested any other charge. The valence-band top is the perfect cell's highest level, moved by r²SCAN's step from its k-point to the true top, and the gap of 6.4 eV is DD-RSH-CAM's by our DFT code. DD-RSH-CAM's share of exact exchange falls from 100% at short range to 28% at long range, which is the inverse of the crystal's electronic permittivity, and is half way between at 0.3 Å.", "Only its likeliest places were calculated, so a lower one may have been missed. Only the nearest neighbours are listed, so longer bonds may be left out.", "In our tests on nine oxides of Zn, Cd or main-group metals, DD-RSH-CAM's gap was always wider than the measured one, by 0.7 eV on average. So this gap may be too wide, and levels may lie nearer one edge or both than is given.", "The remaining notes are on the crystal's structure and ground state.", "The gap in r²SCAN is typically 20 to 30% too narrow, by our tests."], "values": {"host_band_gap_eV": 6.43, "stable_charges": [1, -1], "transition_levels": [{"charges": "+1/-1", "above_valence_band_eV": 4.62, "below_conduction_band_eV": 1.81}]}, "structure": {"cell": {"a": 7.181, "b": 10.146, "c": 3.587}, "sites": [["Sr", "2a", 0, 0, 0], ["Sr", "4f", 0.25, 0.25, 0.5], ["Ca", "2b", 0.5, 0, 0], ["O", "4h", 0.2589, 0, 0.5], ["O", "4i", 0, 0.2551, 0]], "relaxed_in": "r²SCAN", "starting_structure": "a calculated one from the Alexandria database"}, "ground_state": {"method": "r²SCAN", "program": "our DFT code", "energy_above_hull_meV_per_atom": 27, "magnetic_order": "none"}, "notes_on_the_results": {"notes": ["As the Fermi level rises through the gap, the defect's charge goes from +1 to −1. (+1/−1) lies 4.62 eV above the valence-band top and 1.81 eV below the conduction-band bottom. It takes more than one electron at once (negative U), and there the charge 0 lies 1.39 eV higher.", "Counting from the valence-band top, the study from r²SCAN's energies, in HSE06's gap of 4.8 eV, has (+1/−1) at 3.36 eV. That puts (+1/−1) 1.45 eV below HSE06's conduction-band bottom.", "At a charge of +1, it has 1 O at 0.97 Å. At a charge of −1, it has 4 Sr at 2.13 to 2.17 Å and 4 O at 2.48 Å."]}, "run_times": {"this_property": ["Our DFT code, r²SCAN DFPT permittivity and Born charges with their ground state (8 atoms, 80 k-points, further k-points of its own for the field's response): 17 s on 4 vCPUs (AMD EPYC).", "Our DFT code, RPA@r²SCAN dielectric matrix at one q-point with its ground state (8 atoms, 9 k-points, 1,173 empty bands, 150 eV screening cutoff): 17 s on 16 vCPUs (AMD EPYC).", "Our DFT code, DD-RSH-CAM single point (8 atoms, 54 k-points): 18 s on 16 vCPUs (AMD EPYC).", "Our DFT code, DD-RSH-CAM's screened stand-in single point with band energies, 2 runs (8 atoms, 54 k-points, bands at 1 k-point): 23 to 26 s each on 16 vCPUs (AMD EPYC).", "Our DFT code, r²SCAN single point (8 atoms, 80 k-points): 5 s on 4 vCPUs (AMD EPYC).", "Our DFT code, HSE06 single point with band energies, 2 runs (8 atoms, 54 k-points, bands at 1 k-point): 17 to 18 s each on 16 vCPUs (AMD EPYC).", "Our DFT code, r²SCAN single point with band energies (8 atoms, 128 k-points, bands at 4 k-points): 6 s on 4 vCPUs (AMD EPYC).", "Our DFT code, r²SCAN DFPT Γ-point phonons, permittivity and Born charges with their ground state (8 atoms, 80 k-points, further k-points of its own for the field's response): 9 s on 16 vCPUs (AMD EPYC).", "pydefect, finite-size charge corrections, 16 runs: 2 to 3 s each on 4 vCPUs, summing to 34 s.", "Its runs, timed or not, include those on the perfect crystal, and the semilocal search for the defect's structures."]}}